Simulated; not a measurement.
{"formula": "Sr2CdCl6", "space_group": "P2_1/c", "property": "spin–orbit splittings at the band edges", "method": {"name": "r²SCAN with spin–orbit coupling", "program": "dft", "known_error": "In our tests on 11 semiconductors with no atom heavier than tellurium, r²SCAN's split-off energies were typically 5% under the measured ones (in Carrier and Wei, arXiv:cond-mat/0403409), while its gaps are usually too narrow, and its spin splittings have had only one test against measurement (Sakano et al., arXiv:1205.3005)."}, "notes": ["The bands, and so the gap, were made self-consistent with spin–orbit coupling, with no atom moved.", "The crystal has an inversion, which with time reversal keeps every level twofold, so no band's spins are split.", "The remaining notes are on the crystal's structure and ground state.", "The gap of a halide in r²SCAN+rVV10 is typically 25 to 35% too narrow, by our tests."], "structure": {"cell": {"a": 6.498, "b": 7.645, "c": 11.239, "beta": 123.82}, "sites": [["Sr", "4e", 0.2861, 0.1114, 0.7454], ["Cd", "2a", 0, 0, 0], ["Cl", "4e", 0.1359, 0.0353, 0.2608], ["Cl", "4e", 0.2181, 0.6896, 0.0585], ["Cl", "4e", 0.3965, 0.17, 0.0608]], "relaxed_in": "r²SCAN+rVV10", "starting_structure": "a calculated one from the Alexandria database"}, "values": {"r²SCAN_gap_without_the_coupling_eV": 5.01, "r²SCAN_gap_with_the_coupling_eV": 5.0, "valence_top_at": "Γ", "conduction_bottom_at": "Γ", "valence_spin_splitting_meV": 0, "valence_spin_splitting_coefficient_α_eV_Å": 0, "conduction_spin_splitting_meV": 0, "conduction_spin_splitting_coefficient_α_eV_Å": 0}, "ground_state": {"method": "r²SCAN+rVV10", "program": "dft", "energy_above_hull_meV_per_atom": 16, "magnetic_order": "none"}, "notes_on_the_results": {"notes": ["Without the coupling, neither edge is a threefold level that lies clear of the other bands, so no split-off energy is given."]}, "run_times": {"this_property": ["r²SCAN single point (18 atoms, 24 k-points): 17 s on 4 vCPUs (Intel Xeon).", "r²SCAN single point (18 atoms, 90 k-points): 11 s on 16 vCPUs (Intel Xeon).", "r²SCAN single point with band energies, 2 runs (18 atoms, 24 k-points): 13 s (bands at 35 k-points) and 19 s (bands at 73 k-points) on 16 vCPUs (Intel Xeon).", "r²SCAN+SOC single point with band energies (18 atoms, 24 k-points, with a search for the band edges over many further k-points): 30 s on 16 vCPUs (Intel Xeon).", "Together these used 21 vCPU-minutes."]}}